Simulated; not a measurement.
{"formula": "Sc3Pd2CuIn3", "space_group": "P-62m", "property": "plasma frequency and Fermi velocity", "method": {"name": "r²SCAN", "program": "The DFT code and BoltzTraP2 26.3.1", "known_error": "In our tests on 28 metals, its plasma frequencies missed the measured ones by 13% in the median and were mostly too high, most of all in the magnets Fe and FeSn, at 1.7 and 2.6 times the measured."}, "notes": ["BoltzTraP2 interpolated the bands from 1708 irreducible k-points. The sums over the Fermi surface are at 300 K, without spin–orbit coupling. The plasma frequency is Drude's, unscreened. All electrons are taken to have one mean free path λ, which isn't calculated. Correlations that make electrons heavier are left out."], "values": {"plasma_frequency_eV": 3.4, "rms_fermi_velocity_1e5_m_per_s": 4.17, "resistivity_times_mean_free_path_1e-16_ohm_m2": 20.4, "lowest_plasma_frequency_eV": 2.28, "highest_plasma_frequency_eV": 4.93, "resistivity_times_mean_free_path_along_best_axis_1e-16_ohm_m2": 11.1, "resistivity_times_mean_free_path_along_worst_axis_1e-16_ohm_m2": 35.1}, "structure": {"cell": {"a": 7.619, "c": 3.382}, "sites": [["Sc", "3f", 0.3988, 0, 0], ["Pd", "2d", "1/3", "2/3", 0.5], ["Cu", "1a", 0, 0, 0], ["In", "3g", 0.7324, 0, 0.5]], "relaxed_in": "r²SCAN", "starting_structure": "a calculated one from the Open Quantum Materials Database"}, "ground_state": {"method": "r²SCAN", "program": "dft", "energy_above_hull_meV_per_atom": 0, "magnetic_order": "none"}, "notes_on_the_results": {"notes": ["The plasma frequency is 2.28 eV in the ab plane and 4.93 along c, with a root mean square of 3.40. On their own k-mesh, these sums have 0.48 states per eV and atom at the Fermi level.", "The resistivity times λ is 35.1 × 10⁻¹⁶ Ω m² in the ab plane and 11.1 along c, with a harmonic mean of 20.4."]}, "run_times": {"this_property": ["r²SCAN single point with band energies, 2 runs (9 atoms, 300 k-points): 26 s (bands at 56 k-points) and 41 s (bands at 120 k-points) on 4 vCPUs (AMD EPYC).", "r²SCAN single point with band energies, 8 runs (9 atoms, 300 k-points): from 14 s (bands at 266 k-points) to 36 s (bands at 854 k-points) on 16 vCPUs, summing to 3.4 min.", "BoltzTraP2, band interpolation and Boltzmann transport, 5 runs (9 atoms, 5 bands): from 5 s (120 irreducible k-points) to 26 s (1,708 irreducible k-points) on 4 vCPUs (Intel Xeon), summing to 49 s.", "Together these used 62 vCPU-minutes."]}}